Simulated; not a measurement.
{"reaction": "SnH3(CF3) → SnH3 + CF3", "what": "Loss of CF3 from trihydrido(trifluoromethyl)tin as a radical, in the gas", "ligands": {"CF3": "trifluoromethyl"}, "about": "Each species is calculated as one uncharged molecule in vacuum, in its lowest form found, whatever its form in a real solid, liquid or vapour. Molecules are chosen to fill series, and some have never been made.", "series": ["Loss of CF3 from MH3(CF3) as a radical, in the gas", "Loss of X from SnH3X as a radical, in the gas", "Loss of CF3 from Sn(CF3)Z3 as a radical, in the gas"], "method": {"program": "The DFT code, in Gaussian basis sets, with all electrons and scalar relativity (X2C).", "structures": "Shapes, conformers and spins were searched with the learned potential OrbMol-v2. The lowest few of each spin were then relaxed in PBE0-D3(BJ), which also gave the harmonic vibrations. That used x2c-TZVPPall on C and H, and the energies' basis on other atoms.", "energies": "Single points on those structures, each with a search for lower electronic states, in x2c-TZVPPall (quadruple zeta from K on) with added diffuse functions, and with no counterpoise correction. Open shells are unrestricted, and so is a singlet where that lowers it. Each species has the spin that is lowest in ωB97M-V, which is the main method. ωB97M(2) is a double hybrid.", "CCSD(T)": "On restricted Hartree–Fock orbitals, in x2c-TZVPPall, plus MP2's change on going to x2c-QZVPPall with added diffuse functions. Hf to Hg instead have cc-pwCVTZ-PP and cc-pwCVQZ-PP, with core potentials. The valence is correlated, with any shells just under it, and the rest is frozen. It isn't extrapolated to a complete basis.", "thermal_terms": "An ideal gas at 1 bar, of rigid rotors with PBE0-D3(BJ)'s unscaled harmonic vibrations. The entropy of modes under about 100 cm⁻¹ is damped by Grimme's formula. Only one conformer counts, so entropies and free energies of floppy molecules are rough. All the methods share these terms, and the spin–orbit shift.", "charges_and_bond_orders": "Intrinsic charges and spin populations come from the DFT code's own form of intrinsic atomic orbitals, and bond orders are Wiberg–Mayer indices in similar orbitals.", "spin_orbit_coupling": "Its shift is that of self-consistent two-component PBE0, in a triple-zeta basis with spin–orbit core potentials on heavy atoms. A light degenerate radical has its first-order lowering instead, and a free F, Cl or Br atom has its hydride's shift plus that lowering (an atom's from the DFT code's built-in PBE atom)."}, "check_against_measurements": "On 36 measured main-group bond enthalpies (nearly all to H, halogens or alkyls, and none of them to Ga or In), ωB97M-V is off by a mean of 10 kJ/mol (3.1%), and passes the marks that were set beforehand. Its changes between like molecules are 18% off, and 40 of the 40 clear ones have the right sign. The other methods' mean errors are PBE0-D3(BJ) 4.7% on 39, r²SCAN-D4 5.4% on 39, ωB97M(2) 3.3%, CCSD(T) 3.3% on 38. Cases that the two ωB97M functionals were probably fitted to don't count for those.", "check_of_the_search": "Of 139 random reactions that were searched again, with 2.5 times the effort and other random starts, 0 of 263 species and 2 of 32 saddles came out over 4 kJ/mol lower. The largest fall in a barrier was 41 kJ/mol (13%). The reaction enthalpies moved by a mean of 0.1 kJ/mol (0.04%). That leaves out 1 whose repeat hadn't ended.", "products_less_reactants": {"enthalpy_at_298_K_kJ_per_mol": {"ωB97M-V": 281.6, "PBE0-D3(BJ)": 261.6, "r²SCAN-D4": 252.3, "ωB97M(2)": 281.0, "CCSD(T)": 278.2}, "agreement": "The 5 values agree on its sign. They span 29 kJ/mol, or 10% of ωB97M-V's.", "its_parts_kJ_per_mol": {"ωB97M-V electronic energy": 289.6, "spin–orbit shift": -0.3, "PBE0-D3(BJ) zero-point energy": -9.8, "heating to 298 K": 2.1}, "PBE0-D3(BJ)_entropy_at_298_K_J_per_mol_K": 164, "ωB97M-V_Gibbs_energy_at_1_bar_kJ_per_mol": {"298 K": 233, "500 K": 199, "700 K": 167}, "D3(BJ)_dispersion's_part_of_PBE0's_value_kJ_per_mol": 5.4}, "the_broken_bond_in_PBE0-D3(BJ)": {"ligand": "CF3", "distances_Å": {"Sn–C": 2.206}, "bond_order": 0.81, "relaxed_force_constant_N_per_m": 192, "ligand's_intrinsic_charge_e": -0.29, "ligand's_Bader_charge_e": -0.48, "electronic_energy_to_part_the_unrelaxed_fragments_kJ_per_mol": 291, "their_relaxation_afterwards_kJ_per_mol": {"the rest": -1, "the ligand": -21}}, "ceilings_on_the_rate": {"method": "A rough ceiling, as no path was searched: the equilibrium constant, times the rate at which the two products would rejoin if every collision of hard spheres 5 Å across did so, and at most kT/h. A barrier to rejoining, a change of spin or the need to line up makes the real rate lower, perhaps by powers of ten. It's the forward rate alone, in the high-pressure limit, so a small molecule at a reactor's pressure can be far slower, and a surface far faster. The rates aren't checked against measurements, and an error of 10 kJ/mol changes one 8-fold at 300 °C. The methods share their entropies, whose error can be tenfold too, and isn't in the spread.", "200 °C": {"log10_of_the_rate_per_s": {"ωB97M-V": -12.7, "PBE0-D3(BJ)": -10.5, "r²SCAN-D4": -9.5, "ωB97M(2)": -12.6, "CCSD(T)": -12.3}, "spread_across_methods_in_powers_of_ten": 3.2, "in_ωB97M-V": {"set_by": "the products' parting", "ΔH_kJ_per_mol": 280, "log10_of_the_prefactor_of_exp(−ΔH/RT)_per_s": 18.1}}, "300 °C": {"log10_of_the_rate_per_s": {"ωB97M-V": -7.3, "PBE0-D3(BJ)": -5.5, "r²SCAN-D4": -4.7, "ωB97M(2)": -7.3, "CCSD(T)": -7.0}, "spread_across_methods_in_powers_of_ten": 2.7, "in_ωB97M-V": {"set_by": "the products' parting", "ΔH_kJ_per_mol": 278, "log10_of_the_prefactor_of_exp(−ΔH/RT)_per_s": 18.0}}, "400 °C": {"log10_of_the_rate_per_s": {"ωB97M-V": -3.6, "PBE0-D3(BJ)": -2.0, "r²SCAN-D4": -1.3, "ωB97M(2)": -3.5, "CCSD(T)": -3.3}, "spread_across_methods_in_powers_of_ten": 2.3, "in_ωB97M-V": {"set_by": "the products' parting", "ΔH_kJ_per_mol": 277, "log10_of_the_prefactor_of_exp(−ΔH/RT)_per_s": 17.9}}}, "species": [{"species": "SnH3(CF3)", "name": "trihydrido(trifluoromethyl)tin", "formula": "CH3F3Sn", "spin": "singlet", "starts_relaxed": {"by the learned potential": 16, "by DFT, until clearly higher": 3}, "in_PBE0-D3(BJ)": {"bonds_to_the_centre": [{"ligand": "H", "count": 3, "distances_Å": {"Sn–H": 1.701}, "bond_order": 0.95, "relaxed_force_constant_N_per_m": 227, "ligand's_intrinsic_charge_e": -0.12}, {"ligand": "CF3", "count": 1, "distances_Å": {"Sn–C": 2.206}, "bond_order": 0.81, "relaxed_force_constant_N_per_m": 192, "ligand's_intrinsic_charge_e": -0.29}], "angles_degrees": {"C–Sn–H": [107], "H–Sn–H": [112]}, "centre's_charge_e": {"intrinsic": 0.67, "Bader": 1.45}, "dipole_moment_D": 2.39, "highest_filled_level_eV": -8.89, "orbital_gap_eV": 8.44, "zero_point_energy_kJ_per_mol": 88.2, "entropy_at_298_K_J_per_mol_K": 340, "strongest_harmonic_infrared_bands_[cm⁻¹,km/mol]": [[663, 187], [710, 83], [1119, 418], [1165, 268], [1979, 279]], "atoms_Å": "Sn 0.000 0.000 0.000; H -1.448 -0.859 0.240; H 1.187 -0.424 1.142; H 0.570 -0.146 -1.595; F 0.620 2.917 0.155; C -0.462 2.134 0.320; F -0.925 2.371 1.561; F -1.399 2.583 -0.535"}}, {"species": "SnH3", "name": "tin trihydride", "formula": "H3Sn", "spin": "doublet", "⟨S²⟩_in_ωB97M-V": 0.751, "starts_relaxed": {"by the learned potential": 16, "by DFT, until clearly higher": 3}, "in_PBE0-D3(BJ)": {"bonds_to_the_centre": [{"ligand": "H", "count": 3, "distances_Å": {"Sn–H": 1.716}, "bond_order": 0.96, "relaxed_force_constant_N_per_m": 209, "ligand's_intrinsic_charge_e": -0.13}], "angles_degrees": {"H–Sn–H": [110]}, "centre's_charge_e": {"intrinsic": 0.38, "Bader": 1.01}, "centre's_intrinsic_spin_population": 0.93, "dipole_moment_D": 0.27, "highest_filled_level_eV": -6.13, "orbital_gap_eV": 3.09, "zero_point_energy_kJ_per_mol": 46.1, "entropy_at_298_K_J_per_mol_K": 240, "strongest_harmonic_infrared_bands_[cm⁻¹,km/mol]": [[632, 93], [697, 132], [1870, 29], [1907, 440]], "atoms_Å": "Sn 0.000 0.000 0.000; H 1.246 -0.914 -0.747; H 0.474 1.646 0.113; H -0.314 -0.622 1.568"}}, {"species": "CF3", "name": "trifluoromethyl radical", "formula": "CF3", "smiles": "F[C](F)F", "spin": "doublet", "⟨S²⟩_in_ωB97M-V": 0.752}], "run_times": ["search over shapes, conformers and spins, with the learned potential OrbMol-v2, 3 runs (4 to 8 atoms): 13 to 42 s each on 4 vCPUs (AMD EPYC).", "PBE0-D3(BJ) relaxations and vibrations, in the DFT code, 3 runs (4 to 8 atoms): 25 to 319 s each on 4 vCPUs (AMD EPYC).", "single points in four functionals, with PBE0's charges and bond orders, in the DFT code, 3 runs (4 to 8 atoms): 10 to 71 s each on 4 vCPUs (AMD EPYC).", "PBE0 single points without and with spin–orbit coupling, in the DFT code, 3 runs (4 to 8 atoms): 5 to 10 s each on 4 vCPUs (AMD EPYC).", "CCSD(T) in a triple-zeta basis, and MP2 in a quadruple-zeta one, in the DFT code (8 atoms): 53 s on 8 vCPUs (AMD EPYC).", "CCSD(T) in a triple-zeta basis, and MP2 in a quadruple-zeta one, in the DFT code, 2 runs (4 atoms): 10 to 17 s each on 4 vCPUs (AMD EPYC).", "PBE0-D3(BJ) single points of the two unrelaxed fragments, in the DFT code (4 atoms): 6 s on 4 vCPUs (AMD EPYC)."]}